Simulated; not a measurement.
{"formula": "Sc2ZrAgN", "space_group": "P4/mmm", "property": "relaxed structure and formation energy", "method": {"name": "r²SCAN", "program": "dft", "known_error": "On compounds other than oxides and halides in our tests, it missed measured formation enthalpies by 0.06 eV per atom and volumes by 1.6% on average. Its competing phases and elements may have used any of our builds. Put on one zero, their energies agreed within 0.13 meV per atom in nine of ten, but about one magnetic run in fifty ended in another state."}, "notes": ["A learned potential took the relaxation's first steps, and DFT finished it. No distortion of lower symmetry was looked for, except any that an order of spins or orbitals brings, so the crystal may be unstable against one.", "The hull is built from a list of measured and predicted phases of these elements, in the same method. Most of those were relaxed by a learned potential and then loosely by DFT, which in a few left the potential's cell as it was.", "In our tests the cohesive energies of 22 transition metals missed by 0.4 eV per atom on average, and a compound carries its elements' errors in proportion.", "The states at the Fermi level are averaged over about 0.1 eV.", "The formation energy is relative to hcp Sc (ferromagnetic in r²SCAN, unlike the real metal; the moments lower that metal by about 40 meV per Sc atom), ω-Zr (lower in r²SCAN than its usual form), fcc Ag and N₂ molecules.", "Our list of phases has no other structure of this formula, so none was compared."], "structure": {"cell": {"a": 4.403, "c": 4.477}, "sites": [["Sc", "2e", 0, 0.5, 0.5], ["Zr", "1a", 0, 0, 0], ["Ag", "1c", 0.5, 0.5, 0], ["N", "1b", 0, 0, 0.5]], "relaxed_in": "r²SCAN", "before_relaxation": {"source": "a calculated one from the Alexandria database", "space_group": "P4/mmm", "cell": {"a": 4.427, "c": 4.504}, "sites": [["Sc", "2e", 0, 0.5, 0.5], ["Zr", "1a", 0, 0, 0], ["Ag", "1c", 0.5, 0.5, 0], ["N", "1b", 0, 0, 0.5]]}}, "values": {"formation_energy_eV_per_atom": -0.944, "energy_above_hull_meV_per_atom": 41, "cohesive_energy_eV_per_atom": 5.23, "band_gap_eV": 0.0, "states_at_fermi_level_per_eV_per_atom": 0.77, "unenhanced_sommerfeld_coefficient_mJ_per_K2_per_mol_of_atoms": 1.81, "density_g_per_cm3": 5.8, "volume_Å3_per_atom": 17.36, "magnetic_order": "none", "dimensions_of_bonding": 3, "is_polar": false, "nearest_neighbours_Å": {"Sc–N": 2.2, "Zr–N": 2.24, "Zr–Ag": 3.11}, "neighbours": {"Sc": "2 N at 2.20 Å (180° apart), 4 Sc at 3.11 Å, 4 Zr at 3.14 Å and 4 Ag at 3.14 Å", "Zr": "2 N at 2.24 Å (180° apart), 4 Ag at 3.11 Å and 8 Sc at 3.14 Å", "Ag": "4 Zr at 3.11 Å and 8 Sc at 3.14 Å [cuboctahedron]", "N": "4 Sc at 2.20 Å and 2 Zr at 2.24 Å [NSc₄Zr₂ octahedron]"}, "lowest_mixture_of_other_formulas": [{"formula": "Sc3AgN", "space_group": "C2/m", "share_of_atoms": 0.4, "formation_energy_eV_per_atom": -1.024, "structure_is_from": "OQMD"}, {"formula": "Sc5ZrN6", "space_group": "C2/m", "share_of_atoms": 0.24, "formation_energy_eV_per_atom": -2.178, "structure_is_from": "Alexandria"}, {"formula": "ScAg2", "space_group": "I4/mmm", "share_of_atoms": 0.18, "formation_energy_eV_per_atom": -0.292, "structure_is_from": "the Materials Project"}, {"formula": "Zr", "share_of_atoms": 0.18}], "energy_above_that_mixture_meV_per_atom": 41}, "notes_on_the_results": {"notes": ["No lower state came from starting with parallel spins."]}, "run_times": {"relaxation_and_ground_state": ["The learned potential PET-MAD, first guess at the structure, which DFT may not use (5 atoms): 12 s on 4 vCPUs (AMD EPYC).", "r²SCAN single point, 5 runs (5 atoms): from 8 s (360 k-points, light settings) to 14 s (1,008 k-points) on 4 vCPUs (Intel Xeon), summing to 57 s.", "r²SCAN relaxation (5 atoms, 432 k-points, 5 steps): 13 s on 4 vCPUs (Intel Xeon).", "r²SCAN single point with band energies (5 atoms, 490 k-points, bands at 238 k-points): 15 s on 4 vCPUs (Intel Xeon).", "Together these used 6.5 vCPU-minutes."]}}